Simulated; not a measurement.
{"property": "adsorption energy", "adsorbate": "SiMe2(NMe2)2", "adsorbate_name": "bis(dimethylamino)dimethylsilane", "adsorbate_formula": "C6H18N2Si", "surface": "bare Cu(100)", "definition": "The energy of the slab with one adsorbate, less those of the relaxed clean slab and the free adsorbate, so that a negative one means binding. It has no zero-point, thermal or spin–orbit term.", "method": "Plane-wave PAW DFT, with a dipole correction and Gaussian smearing of 0.2 eV, extrapolated to none. r²SCAN+rVV10 relaxed the slabs at a cutoff of 570 eV with a shifted 2×2 mesh, and their energies are single points with a shifted 4×4 mesh. rev-vdW-DF2 and vdW-DF2 each relaxed the lowest structure and its references again, with no search of its own (so a looser form may be lower in it) and with the slab scaled to its own lattice, at 510 eV (570 for vdW-DF2). The free adsorbate is in a box, at Γ with 0.01 eV of smearing, relaxed from a conformer that the learned potential OrbMol chose. The DFT code's cutoffs are the middle of a smooth edge, and its single points have its search for lower electronic states. The slab's runs have no spin.", "slab": "The slab was cut from the bulk crystal, with 4 atomic layers. The lowest 2 are held at the bulk's places. Its cell has 64 Cu, and one adsorbate on one side, which is 0.99 per nm².", "search": "The learned potential PET-MAD with D3 and another learned potential proposed poses from 240 starts and 48 further moves. DFT took a few steps in 10 trials, and went on to relax 2. The search was for the whole molecule, and didn't look for its reactions, whose products may lie much lower. Starts were put in contact, so a barrier may lie between the gas and a structure here.", "known_errors": "Against 16 measured energies of NH₃ and small organic molecules on Cu, Ag, Au and Pt, r²SCAN+rVV10 failed our check. It missed them by 0.22 eV on average (31% of their mean), always binding too strongly, and changes between like cases by 0.22 eV (42%). The other methods' errors in the energies were 11% in rev-vdW-DF2, 34% in vdW-DF2 and 55% in RPBE (4 cases). None of those adsorbates had Si. Against the RPA on its own structures, on Cu, Ru, Mo and TiN, r²SCAN+rVV10 bound molecules more strongly by 0.42 eV on average (44%, in 38 cases), and atoms and radicals by 0.45 eV (12%, in 17). rev-vdW-DF2 did so by 21% and 13%. In 70 random cases, two searches that were at least as thorough as this one differed by over 0.05 eV in five (by up to 1.2 eV, or about 50%), and in a sixth only one of them found a minimum with the molecule whole. So a lower structure is missed in a few per cent or more. In 25 cases, 1.3 to 2 times the area moved the energy by 0.02 eV on average (1%), and 0.19 at most. On ten metallic faces two more held layers moved CO's and O's energies by 0.06 eV on average (2%), and by 0.13 at most.", "adsorption_energy_eV": {"r²SCAN+rVV10": -1.39, "rev-vdW-DF2": -1.01, "vdW-DF2": -0.63}, "agreement": "The 3 functionals agree on the sign. They span 0.76 eV, or 55% of r²SCAN+rVV10's value.", "log10_of_the_desorption_rate_per_s": {"about": "Only an estimate, which takes the binding energy for the barrier. Its prefactor of 1e16 per second is assumed, and could be off by two or three powers of ten. Each 0.1 eV of error in the energy is about another, and r²SCAN+rVV10 mostly binds too strongly, so the true rate is probably higher, and may lie outside the range. A reaction may come first.", "150 °C": {"r²SCAN+rVV10": -1, "range_over_the_functionals": [-1, 8]}, "300 °C": {"r²SCAN+rVV10": 4, "range_over_the_functionals": [4, 10]}}, "in_r²SCAN+rVV10": {"geometry": {"about": "A bond here is a distance within 0.4 Å of the sum of two covalent radii, or 0.3 Å with H.", "binding": "2 of its N are each bonded to 1 Cu of the surface.", "bonds_to_the_surface": {"adsorbate N (which had bonds to 2 C and 1 Si) to surface Cu": {"ang": [2.25, 2.25], "bond_index_ICOBI": [0.14, 0.14]}}, "height_of_its_lowest_N_over_the_outermost_Cu_ang": 2.44, "its_most_changed_bonds_free_and_adsorbed_ang": {"Si–N": [[1.724, 1.785], [1.724, 1.784]], "C–N": [[1.445, 1.481], [1.445, 1.481], [1.448, 1.479], [1.448, 1.479]], "Si–C": [[1.871, 1.854], [1.871, 1.873]]}, "largest_move_in_the_slab_but_for_H_ang": {"Cu": 0.21}, "shortest_distance_to_its_periodic_images_ang": 3.0}, "parts_of_the_energy_eV": {"straining_the_slab": 0.2, "straining_the_adsorbate": 0.57, "between_its_periodic_images_without_the_slab": -0.02, "joining_the_two_in_those_shapes": -2.14}, "rVV10's_term_within_the_whole_eV": -0.82, "bader_charges_e": {"net_on_the_adsorbate's_atoms": 0.0, "at_its_closest_bonds_before_and_after": {"adsorbate N (which had bonds to 2 C and 1 Si)": [-1.53, -1.45], "surface Cu": [-0.02, 0.14]}}, "dipole_of_the_free_adsorbate_debye": 0.06, "work_function_clean_and_covered_eV": [4.66, 2.95], "d_band_centre_of_the_clean_site_from_the_fermi_level_eV": {"Cu": -2.5}, "other_relaxed_structures": [{"binding": "2 of its N are each bonded to 1 Cu of the surface.", "closest_bonds": ["adsorbate N (which had bonds to 2 C and 1 Si) to surface Cu, 2.26 Å", "adsorbate N (which had bonds to 2 C and 1 Si) to surface Cu, 2.27 Å"], "energy_from_the_same_zero_eV": -1.25}], "structure": {"about": "In Å, from the slab's nearest atom, with z along the outward normal.", "cell_ang": [[10.07, 0.0, 0.0], [0.0, 10.07, 0.0], [0.0, 0.0, 26.0]], "adsorbate": ["Si 0.54 1.27 3.03", "C -0.04 1.28 4.81", "H 0.32 0.38 5.33", "H 0.37 2.14 5.34", "H -1.13 1.30 4.92", "C 2.39 1.23 3.04", "H 2.78 2.10 3.57", "H 2.85 1.22 2.04", "H 2.74 0.35 3.57", "C -1.44 3.12 2.62", "N -0.06 2.76 2.24", "C 0.81 3.90 2.61", "H -1.73 4.02 2.08", "H -2.14 2.33 2.35", "H -1.52 3.32 3.70", "H 0.41 4.81 2.13", "H 1.82 3.76 2.24", "H 0.82 4.07 3.69", "C 0.70 -1.38 2.61", "N -0.11 -0.19 2.24", "C -1.50 -0.49 2.61", "H 1.73 -1.27 2.26", "H 0.28 -2.26 2.13", "H 0.70 -1.54 3.70", "H -2.17 0.32 2.31", "H -1.61 -0.68 3.69", "H -1.83 -1.39 2.07"], "nearest_atoms_of_the_slab": ["Cu 0.00 0.00 0.00", "Cu 0.01 2.56 0.00", "Cu -0.01 -2.53 -0.25", "Cu 0.00 5.09 -0.26", "Cu 2.55 0.02 -0.24", "Cu -2.56 0.03 -0.24", "Cu -2.56 2.53 -0.24", "Cu 2.55 2.54 -0.24", "Cu -2.52 -2.50 -0.24", "Cu -2.52 5.07 -0.23", "Cu 2.53 5.06 -0.24", "Cu 2.52 -2.50 -0.24", "Cu 5.03 0.02 -0.22", "Cu 5.03 2.54 -0.22"]}}, "as_the_other_functionals_relaxed_it": {"rev-vdW-DF2": {"lattice_longer_by_percent": 1.3, "bond_from_its_N_to_Cu_ang": 2.3}, "vdW-DF2": {"lattice_longer_by_percent": 5.4, "binding": "Its N is near enough to the surface's Cu for a long or partial bond.", "distance_from_its_N_to_Cu_ang": 2.73}}, "orbital_levels_from_the_vacuum_eV": {"about": "An empty level within 1.2 eV of the vacuum is left out.", "r²SCAN+rVV10": {"free_adsorbate": {"highest_filled": -4.92}}}, "runs_below": "They are those on the slab with its adsorbate, and any that ran out of memory. The references' had like inputs, and are left out with their warnings. The first steps were stopped after six on purpose, which the DFT code can call a failure.", "run_times": ["relaxations with a learned potential, and not DFT (91 atoms): 32 s on one shared H100.", "search for poses with the learned potential PET-MAD-S 1.6.0 and D3 (91 atoms): 1,545 s on 16 vCPUs (AMD EPYC).", "r²SCAN+rVV10 first steps from several poses in the DFT code, 3 runs (91 atoms): 611 to 1,105 s each on 8 vCPUs (AMD EPYC, Intel Xeon).", "r²SCAN+rVV10 relaxation, 2 runs (91 atoms): 367 to 704 s each on 8 vCPUs (Intel Xeon).", "r²SCAN+rVV10 single point, 2 runs (91 atoms): 305 to 1,444 s each on 16 vCPUs (AMD EPYC, Intel Xeon).", "rev-vdW-DF2 relaxation (91 atoms): 334 s on 8 vCPUs (Intel Xeon).", "rev-vdW-DF2 single point (91 atoms): 103 s on 16 vCPUs (AMD EPYC).", "vdW-DF2 relaxation (91 atoms): 1,419 s on 8 vCPUs (Intel Xeon).", "vdW-DF2 single point (91 atoms): 127 s on 16 vCPUs (AMD EPYC)."]}